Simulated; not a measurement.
{"formula": "Na3Mn3GeO8", "space_group": "C2/m", "property": "magnetic ground state among collinear orders", "method": {"name": "r²SCAN+U (U = 1.7 eV on Mn)", "program": "dft", "known_error": "On oxides and halides with a U in our tests, it told rightly whether a magnet has a net moment or is an antiferromagnet in 158 of 184, missed measured ordered moments by 0.3 μB on average, and gave an order to 10 of 11 that really have none. Its competing phases and elements may have used any of our builds. Put on one zero, their energies agreed within 0.13 meV per atom in nine of ten, but about one magnetic run in fifty ended in another state."}, "notes": ["The moments are spins alone, and a site's is that within a sphere whose radius is about 0.4 of its atom's shortest bond.", "A label such as Mn1 counts that element's sites, in the structure's order.", "In our tests on oxides, the gap in r²SCAN with a U missed measured ones by 0.5 eV on average, and was about as often too wide as too narrow."], "caution": "Some of these results are doubtful; see the notes after them.", "structure": {"cell": {"a": 10.961, "b": 5.703, "c": 6.369, "beta": 121.98}, "sites": [["Na", "2a", 0, 0, 0], ["Na", "4e", 0.25, 0.25, 0], ["Mn", "2d", 0, 0.5, 0.5], ["Mn", "4f", 0.25, 0.25, 0.5], ["Ge", "2c", 0, 0, 0.5], ["O", "4i", 0.2148, 0, 0.6739], ["O", "4i", 0.2525, 0, 0.3007], ["O", "8j", -0.0002, 0.2429, 0.3001]], "relaxed_in": "r²SCAN+U (U = 1.7 eV on Mn)", "starting_structure": "a calculated one from the Alexandria database"}, "values": {"magnetic_order": "ferrimagnetic", "kind_of_order_is_decided_in_this_method": false, "net_moment_μB_per_formula_unit": 4.0, "magnetisation_T": 0.28, "site_moments_μB": {"Mn1": 3.36, "Mn2": [3.33, -3.33], "O2": 0.05, "O3": [0.03, -0.03]}, "list_of_orders": [{"order": "the ground state's order (spins opposed in all of the Mn2–Mn2 pairs at 2.86 Å, half of the Mn1–Mn2 pairs at 3.09 Å, all of the Mn2–Mn2 pairs at 5.49 Å and all at 5.80 Å)", "energy_meV_per_magnetic_atom": -32}, {"order": "spins opposed in all of the Mn2–Mn2 pairs at 2.86 Å, half of the Mn1–Mn2 pairs at 3.09 Å, all of the Mn2–Mn2 pairs at 5.49 Å and none at 5.80 Å", "energy_meV_per_magnetic_atom": -32}, {"order": "spins opposed in all of the Mn2–Mn2 pairs at 2.86 Å, half of the Mn1–Mn2 pairs at 3.09 Å, none of the Mn2–Mn2 pairs at 5.49 Å and all at 5.80 Å", "energy_meV_per_magnetic_atom": -30}, {"order": "parallel spins", "energy_meV_per_magnetic_atom": 0}]}, "ground_state": {"method": "r²SCAN+U", "program": "dft", "energy_above_hull_meV_per_atom": 10}, "notes_on_the_results": {"notes": ["By their coarse meshes of k-points, the list's energies can be several meV off.", "The magnetic order is undecided, since the lowest states are too close to rank with confidence. One of them has opposed spins and no net moment, and the values are for another. Spins are opposed in all of the Mn2–Mn2 pairs at 2.85 Å and in half of the Mn1–Mn2 pairs at 3.09 Å.", "This is the lowest state found from ten collinear starts. The list's distances and energies, per Mn, are from rougher runs with fewer k-points, on the structure relaxed from parallel spins. With the two compared states relaxed and with the full k-points, this state lies 33 meV per Mn below parallel spins. The gap depends on the order: in r²SCAN+U and on the same k-points, another state, with opposed spins and no net moment, has a gap that is 0.09 eV wider. The list leaves out further states, from −30 up.", "The electrons with a U may settle in several states, and this is the lowest that a search found in this cell."]}}